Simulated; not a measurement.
{"material": "P6₃/mmc Ti₃Al(10-10) on P6₃/mmc Ti(10-10)", "family": "joints between two conductors", "design": {"substrate": "Ti", "film": "Ti3Al", "fit": 1}, "method": "One abrupt interface between two stoichiometric slabs in vacuum, at 0 K, with the film strained to the substrate. Indices are on the axes of each space group's standard setting. Each crystal was relaxed beforehand in r²SCAN+rVV10 in VASP. The learned potential PET-MAD ranked its faces and endings, and with D3 chose the arrangement, and but for magnetic metals and some other magnets set the film's thinning and inner displacements and each slab's far face, which DFT holds as they are. r²SCAN+rVV10 in our DFT code (PAW, 480 eV, dipole correction) relaxed up to 6 Å on each side of the interface, and the same atoms of each slab alone, for up to three pairs of endings. The values are those of the pair with the highest work of separation less the cost of its two cuts, which is the potential's less what the bare slabs gain in DFT.", "check_against_measurements": {"summary": "The works were compared with published values for 30 pairs. The 6 pairs of solid elements, whose values rest on estimated surface energies, were 0.27 J/m² off (root mean square), but the 24 of a metal on a carbide, nitride or boride, mostly measured as liquid drops and then raised by 28% (the median by which the solid metals' calculated surface energies exceed their liquids' measured surface tensions), were 1.3 J/m² too high on average, and their differences hardly beat predicting none (1.15 against 1.26 J/m²). The work functions of 41 faces, nearly all of elements, were 0.31 eV off, and 0.11 eV too low on average. Works between other compounds, and the distance, are unchecked. About a fifth of the library was added after this comparison: most of its magnets, ordered alloys and semimetals, every crystal of over 24 atoms, and those with Pr, Nd or a noble gas.", "properties": {"work of separation": {"bar": "missed, with an error in a change of 1.18 J/m², against a bar of 0.45 and 1.44 for predicting no change", "least_change_taken_as_resolved": "1.45 J/m²"}, "contact potential": {"bar": "missed, with an error in a change of 0.41 eV, against a bar of 0.30 and 0.82 for predicting no change", "least_change_taken_as_resolved": "0.45 eV"}}}, "warnings": ["Nothing tests how far the two crystals would react in time, or whether this interface could be grown. Other faces, endings or oxygen contents can give very different values."], "substrate": {"formula": "Ti", "space_group": "P6_3/mmc", "lattice_lengths_A": [2.93, 2.93, 4.638], "face": "(10-10)", "cells_in_the_ending": 1, "outer_planes_before_relaxing": "Ti, Ti at 0.8 Å, Ti at 2.5 Å", "bare_work_function_eV": 3.98}, "film": {"formula": "Ti3Al", "space_group": "P6_3/mmc", "lattice_lengths_A": [5.74, 5.74, 4.624], "face": "(10-10)", "cells_in_the_ending": 1, "outer_planes_before_relaxing": "Ti₂, TiAl at 0.8 Å, TiAl at 2.5 Å", "on_the_relaxed_bare_face": "each element's outermost atom lies at a depth of 0.0 Å for Ti and 0.6 Å for Al", "note": "The lattice lengths are the unstrained crystal's, and the bare levels the strained film's.", "bare_work_function_eV": 3.59}, "fit": "1 cell of Ti₃Al(10-10) on 2 of Ti(10-10), with [0001] along [0001], in 27.2 Å² and 44 atoms; the film is strained by +2.1% and +0.3% in the plane and −1.0% along its normal", "values": {"work_of_separation_J_per_m2": 4.81, "shortest_distance_across_A": 2.87, "contact_potential_eV": -0.39}, "standard_errors": {"work_of_separation_J_per_m2": 0.04, "contact_potential_eV": 0.35, "shortest_distance_across_A": 0.03}, "definitions": {"work_of_separation_J_per_m2": "The energy to part the interface into two relaxed slabs, with the film still strained.", "shortest_distance_across_A": "The shortest distance between an atom of the substrate and one of the film.", "contact_potential_eV": "The film's work function less the substrate's, on the bare faces that join.", "standard_errors": "Rough allowances for tied endings, a field in a slab, charge in r²SCAN's bands or a semimetal's gap on the k-mesh. They aren't statistical, and leave out the method's own error."}, "search": ["the learned potential PET-MAD, with D3's dispersion, relaxed 32 placings of 2 pairs of endings, and has a work of separation of 5.11 J/m² for this one", "Ti ends, before relaxing and in one cell of its face, in Ti, Ti at 0.8 Å, Ti at 2.5 Å", "Ti₃Al ends, before relaxing and in one cell of its face, in Ti₂, TiAl at 0.8 Å, TiAl at 2.5 Å"], "other_endings": ["in the same DFT with Ti₃Al ending in TiAl, Ti₂ at 0.8 Å, Ti₂ at 2.5 Å, which ranks 0.02 J/m² behind: contact potential +0.31 eV and work of separation 4.73 J/m², with a bare work function of 4.28 eV for Ti₃Al and Ti–Ti nearest across (its joined cell's furthest atom, of Ti, moved 0.13 Å)", "another pair of endings ties with the first, in this ranking or in the potential's alone, so its values could have come first"], "bonding": "shortest distance across 2.87 Å (Ti–Ti, the film's atom first); contacts within 1.17 times their covalent radii and 0.7 Å of both atoms' shortest: Ti–Ti 36.8 per nm² at 2.87–2.96 Å, Al–Ti 7.4 per nm² at 2.87–2.88 Å", "structure": {"cell_A": [[0.0, 4.638, 0.0], [-5.86, 0.0, 0.0], [0.0, 0.0, 38.4]], "symbols": "Ti Ti Ti Ti Ti Ti Ti Ti Ti Ti Ti Ti Ti Ti Ti Ti Ti Ti Ti Ti Ti Ti Al Ti Ti Al Ti Ti Ti Ti Al Ti Ti Al Ti Ti Ti Ti Al Ti Ti Al Ti Ti", "substrate_atoms": 20, "positions_from_the_learned_potential_A": [[-0.01, 3.48, 6.52], [-1.47, 1.16, 7.33], [-1.47, 3.48, 8.91], [-2.93, 1.16, 9.73], [-0.0, 3.48, 11.42], [-1.46, 1.16, 12.26], [-1.45, 3.47, 13.93], [-2.93, 1.16, 14.75], [-5.84, 3.46, 16.51], [-1.48, 1.15, 17.29], [-2.94, 3.48, 6.52], [-4.4, 1.16, 7.33], [-4.4, 3.48, 8.91], [-0.0, 1.16, 9.73], [-2.93, 3.48, 11.42], [-4.39, 1.16, 12.26], [-4.4, 3.47, 13.94], [-5.86, 1.16, 14.79], [-2.91, 3.46, 16.41], [-4.35, 1.14, 17.29], [-1.5, 1.15, 31.87], [-4.32, 1.15, 31.88], [-5.84, 3.47, 31.25], [-2.91, 3.46, 31.16], [-5.84, 1.15, 29.59], [-2.91, 1.15, 29.52], [-1.48, 3.47, 28.8], [-4.34, 3.47, 28.8], [-4.34, 1.16, 27.08], [-1.49, 1.14, 27.07], [-2.91, 3.47, 26.29], [-5.84, 3.47, 26.29], [-2.91, 1.15, 24.65], [-5.84, 1.15, 24.65], [-4.42, 3.46, 23.87], [-1.41, 3.47, 23.87], [-1.4, 1.15, 22.17], [-4.42, 1.15, 22.17], [-5.84, 3.47, 21.4], [-2.91, 3.46, 21.4], [-5.84, 1.15, 19.78], [-2.91, 1.15, 19.77], [-1.49, 3.46, 18.97], [-4.33, 3.46, 18.97]], "relaxed_positions_A": [[-0.01, 3.48, 6.52], [-1.47, 1.16, 7.33], [-1.47, 3.48, 8.91], [-2.93, 1.16, 9.73], [0.0, 3.48, 11.42], [-1.46, 1.16, 12.26], [-1.46, 3.48, 13.96], [-2.93, 1.16, 14.77], [-5.85, 3.47, 16.52], [-1.5, 1.15, 17.32], [-2.94, 3.48, 6.52], [-4.4, 1.16, 7.33], [-4.4, 3.48, 8.91], [-0.0, 1.16, 9.73], [-2.93, 3.48, 11.42], [-4.39, 1.16, 12.26], [-4.4, 3.48, 13.96], [-5.86, 1.16, 14.81], [-2.92, 3.47, 16.42], [-4.35, 1.15, 17.32], [-1.51, 1.15, 31.95], [-4.32, 1.15, 31.95], [-5.85, 3.47, 31.33], [-2.92, 3.47, 31.24], [-5.85, 1.16, 29.67], [-2.92, 1.15, 29.6], [-1.49, 3.47, 28.88], [-4.35, 3.47, 28.87], [-4.35, 1.16, 27.16], [-1.49, 1.15, 27.15], [-2.92, 3.47, 26.37], [-5.85, 3.47, 26.37], [-2.92, 1.15, 24.73], [-5.85, 1.15, 24.73], [-4.42, 3.47, 23.95], [-1.41, 3.48, 23.95], [-1.41, 1.15, 22.23], [-4.43, 1.15, 22.23], [-5.85, 3.47, 21.45], [-2.92, 3.47, 21.46], [-5.85, 1.15, 19.82], [-2.92, 1.15, 19.82], [-1.51, 3.47, 19.02], [-4.33, 3.47, 19.02]], "largest_force_eV_per_A": 0.009}, "run_times": ["structure search with the learned potential PET-MAD and D3 (44 atoms): 104 s on 16 vCPUs (AMD EPYC).", "r²SCAN+rVV10 relaxation of a slab in our DFT code, 5 runs (20 to 44 atoms): 32 to 103 s each on 16 vCPUs (AMD EPYC, Intel Xeon).", "r²SCAN+rVV10 single point of a slab in our DFT code, 5 runs (20 to 44 atoms): 18 to 98 s each on 16 vCPUs (AMD EPYC)."]}